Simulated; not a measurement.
{"formula": "BiGaTeO6", "space_group": "P-31c", "property": "effective masses", "method": {"name": "r²SCAN without spin–orbit coupling or phonons, as the bare bands' conductivity masses, averaged over each edge's carriers at 300 K", "program": "The DFT code and BoltzTraP2 26.3.1", "known_error": "Without spin–orbit coupling, masses in compounds of Tl, Pb, Bi, Po or At can be far off, and in our tests on two lead chalcogenides were about four times the measured ones or more."}, "notes": ["A carrier's mass is the harmonic mean over directions.", "The distance to the next band is the least at one k-point, among the states within 0.1 eV of the edge.", "Spin–orbit coupling on its heavy atoms can change the masses markedly.", "Coordinates of k are in the reciprocal axes of the conventional cell.", "The remaining notes are on the crystal's structure and ground state.", "With spin–orbit coupling a gap in r²SCAN is usually too narrow, so it needn't be nearer the real one than the gap without."], "values": {"electron_mass_mₑ": 0.5, "electron_masses_by_direction_mₑ": {"in the ab plane": 0.44, "along c": 0.66}, "electron_density_of_states_mass_mₑ": 0.49, "effective_density_of_conduction_states_at_300_K_per_cm3": 8.6e+18, "conduction_bottom_at": "Γ", "distance_to_the_next_conduction_band_eV": 0.99, "hole_mass_mₑ": 0.67, "hole_masses_by_direction_mₑ": {"in the ab plane": 0.81, "along c": 0.5}, "hole_density_of_states_mass_mₑ": 1.0, "effective_density_of_valence_states_at_300_K_per_cm3": 2.7e+19, "valence_top_at": "near k = (0.33, 0.33, 0.34)", "distance_to_the_next_valence_band_eV": 1.1}, "structure": {"cell": {"a": 5.164, "c": 10.015}, "sites": [["Bi", "2b", 0, 0, 0], ["Ga", "2c", "1/3", "2/3", 0.25], ["Te", "2d", "2/3", "1/3", 0.25], ["O", "12i", 0.0075, 0.3743, 0.6427]], "relaxed_in": "r²SCAN", "starting_structure": "a calculated one from the Alexandria database"}, "ground_state": {"method": "r²SCAN", "program": "dft", "energy_above_hull_meV_per_atom": 0, "magnetic_order": "none"}, "notes_on_the_results": {"notes": ["The remaining notes are on the crystal's structure and ground state.", "Without spin–orbit coupling, a wide gap in r²SCAN of an oxide of Bi is typically within about 10% of the measured edge of absorption."]}, "run_times": {"this_property": ["r²SCAN single point with band energies, 2 runs (18 atoms, 48 k-points): 7 s (bands at 1 k-point) and 12 s (bands at 35 k-points) on 4 vCPUs (AMD EPYC).", "r²SCAN single point with band energies, 4 runs (18 atoms, 48 k-points): from 13 s (bands at 217 k-points) to 19 s (bands at 204 k-points) on 16 vCPUs (AMD EPYC), summing to 65 s.", "BoltzTraP2, band interpolation and Boltzmann transport (18 atoms, 2 bands, 416 irreducible k-points): 4 s on 4 vCPUs (Intel Xeon).", "Together these used 19 vCPU-minutes."]}}